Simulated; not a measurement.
{"formula": "BaW2TeO9", "space_group": "P2_1", "property": "point defect", "of": {"defect": "K on Ba's site"}, "method": {"name": "HSE06 supercell at one k-point, with the atoms held where r²SCAN left them after a search in PBEsol, and corrected for its size", "program": "VASP 6.6.1, with our DFT code for the band gap and the permittivities, and pydefect 0.10.1 for the correction", "known_error": "Only two deep acceptors' levels were checked, which were 0.06 and 0.13 eV deeper than measured; it binds localised holes less deeply than our study in r²SCAN, by up to 2 eV in the widest gaps."}, "notes": ["Charges from +1 to −1 were calculated, in a supercell of 104 atoms whose images lie 11.6 Å apart. There, at one mean-value k-point, away from Γ, VASP relaxed nine defect structures with PBEsol, and then, with r²SCAN, the best at each charge that the defect held. A relaxation stops, often at its first step in the second functional, once it is predicted to gain under 4 meV more in the first or 8 meV in the second, and that gain is counted. One that runs out of steps may have up to 50 meV left. The size correction (after Kumagai and Oba) uses a static permittivity of 13 to 23 by axis.", "This K has no valence electron left to give once the defect's charge is −1, so at +1 the further holes are on the host's atoms. Only the nearest neighbours are listed, so longer bonds may be left out.", "In such a compound of W, HSE06's gap may be too wide as well as too narrow, and the levels' depths err with it.", "The remaining notes are on the crystal's structure and ground state.", "A real form can lie above another if it is made at high pressure or temperature. DFT can also misrank two forms, as r²SCAN puts rutile above anatase, and hcp Co above bcc.", "In a wide-gap oxide of Ti, V, Nb, Ta, Mo or W, the gap in r²SCAN is typically 0 to 15% below the measured edge of absorption, by our tests."], "caution": "Some of these results are doubtful; see the notes after them.", "structure": {"cell": {"a": 5.518, "b": 7.471, "c": 8.914, "beta": 90.38}, "sites": [["Ba", "2a", 0.2339, 0, 0.4372], ["W", "2a", 0.2797, 0.5201, 0.2638], ["W", "2a", 0.2777, 0.6985, 0.8243], ["Te", "2a", 0.1231, 0.2588, 0.9134], ["O", "2a", 0.0117, 0.144, 0.7037], ["O", "2a", 0.0399, 0.4813, 0.8289], ["O", "2a", 0.0494, 0.3413, 0.1254], ["O", "2a", 0.2074, 0.6779, 0.0564], ["O", "2a", 0.2123, 0.7195, 0.6314], ["O", "2a", 0.2692, 0.3719, 0.416], ["O", "2a", 0.4668, 0.9047, 0.8562], ["O", "2a", 0.4826, 0.0463, 0.1712], ["O", "2a", 0.478, 0.6844, 0.3334]], "relaxed_in": "r²SCAN", "starting_structure": "a measured one from the Crystallography Open Database"}, "values": {"host_band_gap_eV": 4.61, "stable_charges": [1, -1], "transition_levels": [{"charges": "+1/-1", "above_valence_band_eV": 0.95, "below_conduction_band_eV": 3.66}]}, "ground_state": {"method": "r²SCAN", "program": "our DFT code", "energy_above_hull_meV_per_atom": 8, "magnetic_order": "none"}, "notes_on_the_results": {"notes": ["VASP then ran HSE06 on three of the defect's structures and on the perfect cell, with the atoms held. Those are the states that were stable in r²SCAN or might become so, and the hybrid hasn't tested any other charge. The valence-band top is the perfect cell's highest level, moved by r²SCAN's step from its k-point to the true top, and the gap of 4.6 eV is HSE06's by our DFT code. These values leave out spin–orbit coupling, which narrows the ground state's gap by 0.08 eV.", "As the Fermi level rises through the gap, the defect's charge goes from +1 to −1. (+1/−1) lies 0.95 eV above the valence-band top and 3.66 eV below the conduction-band bottom. It takes more than one electron at once (negative U), and there the charge 0 lies 0.23 eV higher.", "Counting from the valence-band top, the study from r²SCAN's energies, in the same gap, has (+1/0) unsettled at 0.70 eV; (0/−1) at 0.97 eV. That study's energy at a charge of 0 isn't plain r²SCAN's, whose self-interaction tends to spread a carrier. The trapped hole's energy is taken from its orbital, as calculated in the same structure without that carrier.", "At a charge of −1, it has 11 O at 2.77 to 3.31 Å, where Ba had 11 O at 2.72 to 3.23 Å. At a charge of +1, it has 11 O at 2.72 to 3.36 Å, where Ba had 11 O at 2.72 to 3.23 Å, and 2 O atoms have moved 0.8 to 0.9 Å off their sites, and two O have formed a bond of 1.46 Å.", "At a charge of 0, HSE06 leaves a force of 1.3 eV/Å, net of any in the perfect cell, on an atom of a localised state that misses being stable by 0.23 eV, so that state might gain up to some tenths of an eV by relaxing. With self-interaction taken out, the study in r²SCAN traps a hole 0.97 eV from the valence-band top, at a charge of 0. Methods can differ by half an eV or more on such a carrier, even on one structure.", "The remaining notes are on the crystal's structure and ground state.", "The crystal lies 8 meV per atom above another structure of this formula, in space group Pnma."]}, "run_times": {"this_property": ["Our DFT code, HSE06 single point with band energies (26 atoms, 16 k-points, bands at 5 k-points): 3.2 min on 16 vCPUs (AMD EPYC).", "Our DFT code, r²SCAN single point with band energies (26 atoms, 48 k-points, bands at 4 k-points): 15 s on 16 vCPUs (AMD EPYC).", "Our DFT code, r²SCAN DFPT Γ-point phonons, permittivity and Born charges with their ground state (26 atoms, 24 k-points, further k-points of its own for the field's response): 88 s on 16 vCPUs (AMD EPYC).", "pydefect, finite-size charge corrections, 21 runs: 2 to 5 s each on 4 vCPUs (AMD EPYC), summing to 72 s.", "Its runs, timed or not, include those on the perfect crystal, and the semilocal search for the defect's structures."]}}